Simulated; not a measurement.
{"formula": "Zn3GaAlSe6", "space_group": "R3", "property": "point defect", "of": {"defect": "Ga on Al's site"}, "method": {"name": "HSE06 supercell at one k-point, with the atoms held where r²SCAN left them after a search in PBEsol, and corrected for its size", "program": "VASP 6.6.1, with our DFT code for the band gap and the permittivities, and pydefect 0.10.1 for the correction", "known_error": "This sort of defect wasn't checked systematically, but donors' levels deeper than 0.1 eV were 0.3 eV from measured ones on average, and anion vacancies' 0.5 eV; it binds localised holes less deeply than our study in r²SCAN, by up to 2 eV in the widest gaps."}, "notes": ["Charges from +2 to −2 were calculated, in a supercell of 55 atoms whose images lie 10.2 Å apart. There, at one mean-value k-point, away from Γ, VASP relaxed 16 defect structures with PBEsol, and then, with r²SCAN, the best at each charge that the defect held. A relaxation stops, often at its first step in the second functional, once it is predicted to gain under 4 meV more in the first or 8 meV in the second, and that gain is counted. One that runs out of steps may have up to 50 meV left. The size correction (after Kumagai and Oba) uses a static permittivity of 9.0 to 9.7 by axis.", "An electron that might trap itself beside it wasn't sought. Only the nearest neighbours are listed, so longer bonds may be left out.", "The remaining notes are on the crystal's structure and ground state.", "The gap in r²SCAN is typically 20 to 30% too narrow, by our tests."], "caution": "Some of these results are doubtful; see the notes after them.", "values": {"host_band_gap_eV": 2.58, "stable_charges": [0], "transition_levels": []}, "structure": {"cell": {"a": 6.867, "c": 19.354}, "sites": [["Zn", "9b", 0.0057, 0.3154, 0], ["Ga", "3a", 0, 0, 0.1647], ["Al", "3a", 0, 0, 0.5006], ["Se", "3a", 0, 0, 0.2907], ["Se", "3a", 0, 0, 0.6261], ["Se", "3a", 0, 0, 0.9478], ["Se", "9b", 0.0005, 0.3363, 0.127]], "relaxed_in": "r²SCAN", "starting_structure": "a calculated one, made by putting other elements into a structure from the Materials Project or the Crystallography Open Database and relaxing it with the learned potential PET-OMat"}, "ground_state": {"method": "r²SCAN", "program": "our DFT code", "energy_above_hull_meV_per_atom": 22, "magnetic_order": "none"}, "notes_on_the_results": {"notes": ["VASP then ran HSE06 on three of the defect's structures and on the perfect cell, with the atoms held. Those are the states that were stable in r²SCAN or might become so, and the hybrid hasn't tested any other charge. The valence-band top is the perfect cell's highest level, moved by r²SCAN's step from its k-point to the true top, and the gap of 2.6 eV is HSE06's by our DFT code.", "The defect is neutral at every Fermi level, with no level found in the gap. No positive state was found to be stable in the gap (though the crossing (+1/0) lies only 0.23 eV inside the valence band). No negative state was found to be stable in the gap.", "Counting from the valence-band top, the study from r²SCAN's energies, in the same gap, has (+1/0) at 0.07 eV. That study's energy at a charge of +1 isn't plain r²SCAN's, whose self-interaction tends to spread a carrier. The trapped hole's energy is taken from its orbital, as calculated in the same structure without that carrier.", "At a charge of 0, it has 4 Se at 2.42 to 2.45 Å, where Al had 4 Se at 2.41 Å.", "HSE06 often makes so wide a gap too narrow, by a few tenths of an eV or, in the widest, by over 2 eV, so levels may lie further from one edge or both than is given, and one just inside the true gap may be missed."]}, "run_times": {"this_property": ["Our DFT code, r²SCAN single point (11 atoms, 50 k-points): 6 s on 4 vCPUs (AMD EPYC).", "Our DFT code, HSE06 single point with band energies (11 atoms, 50 k-points, bands at 2 k-points): 2.1 min on 16 vCPUs (Intel Xeon).", "Our DFT code, r²SCAN single point with band energies (11 atoms, 81 k-points, bands at 4 k-points): 8 s on 4 vCPUs (AMD EPYC).", "Our DFT code, r²SCAN DFPT Γ-point phonons, permittivity and Born charges with their ground state (11 atoms, 4×4×4 k-mesh, further k-points of its own for the field's response): 84 s on 16 vCPUs (AMD EPYC).", "pydefect, finite-size charge corrections, 20 runs: 2 to 4 s each on 4 vCPUs, summing to 45 s.", "Its runs, timed or not, include those on the perfect crystal, and the semilocal search for the defect's structures."]}}